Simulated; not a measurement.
{"formula": "Y2RhGeSi", "space_group": "C2/m", "property": "Bader charges", "method": {"name": "r²SCAN, with Bader's analysis of the density", "program": "our DFT code", "known_error": "In our tests on over 100 crystals, our DFT code's and VASP's mean charges of an element differed by 0.01 e in the median, and by about 0.3 e at most, in perchlorates, where our DFT code's match a calculation with all the electrons."}, "notes": ["Sites are numbered by element in the order of the structure's list, and are given only where an element's atoms differ by 0.05 e or more.", "A Bader charge is not an oxidation state: in a salt it's usually smaller, and in an alloy it also counts how the atoms share the space.", "Our own script averages the atoms' charges, and gives any maximum of the density on a bond between two like atoms of a non-metal or metalloid to those atoms.", "Electrons between the atoms, as in an electride, count as an atom's unless the density has a maximum there.", "The remaining notes are on the crystal's structure and ground state.", "r²SCAN can give a metal moments that are too large, or that the real one lacks, and can choose the wrong order."], "structure": {"cell": {"a": 10.651, "b": 4.21, "c": 10.175, "beta": 118.64}, "sites": [["Y", "4i", 0.0018, 0, 0.1739], ["Y", "4i", 0.1845, 0, 0.6078], ["Rh", "4i", 0.2672, 0, 0.1155], ["Ge", "4i", 0.4857, 0, 0.6249], ["Si", "4i", 0.3569, 0, 0.9344]], "relaxed_in": "r²SCAN", "starting_structure": "a calculated one from the Open Quantum Materials Database"}, "values": {"mean_charges_e": {"Y": 1.6, "Rh": -1.26, "Ge": -1.6, "Si": -0.34}, "charges_of_unlike_sites_e": {"Y1": 1.64, "Y2": 1.56}, "mean_basin_volumes_Å3": {"Y": 16.2, "Rh": 21.8, "Ge": 28.2, "Si": 17.7}}, "ground_state": {"method": "r²SCAN", "program": "our DFT code", "energy_above_hull_meV_per_atom": 24, "magnetic_order": "ferromagnetic"}, "run_times": {"this_property": ["Our DFT code, r²SCAN single point with Bader charges (10 atoms, 480 k-points, spin-polarised): 96 s on 16 vCPUs (AMD EPYC)."]}}